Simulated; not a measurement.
{"formula": "Sr6Nb2O11", "space_group": "P1", "property": "effective masses", "method": {"name": "r²SCAN without spin–orbit coupling or phonons, as the bare bands' conductivity masses, averaged over each edge's carriers at 300 K", "program": "The DFT code and BoltzTraP2 26.3.1", "known_error": "We have no test on bands as narrow as its holes', whose masses depend strongly on the functional, and whose real carriers often hop as small polarons, while in our tests the electrons' masses of 12 semiconductors were 8% off HSE06's."}, "notes": ["A carrier's mass is the harmonic mean over directions.", "The distance to the next band is the least at one k-point, among the states within 0.1 eV of the edge.", "A density-of-states mass gives the effective density of states at 300 K, and can lie under the conductivity mass where a band isn't parabolic.", "Values are capped at 50 mₑ. A heavier mass is only rough, and the interpolation's noise can make it far too light.", "Coordinates of k are in the reciprocal axes of the conventional cell.", "The remaining notes are on the crystal's structure and ground state.", "In a wide-gap oxide of Ti, V, Nb, Ta, Mo or W, the gap in r²SCAN is typically 0 to 15% below the measured edge of absorption, by our tests."], "caution": "The crystal's structure or ground state is in some doubt; see the notes after the results.", "values": {"electron_mass_mₑ": 2.0, "electron_masses_by_direction_mₑ": {"at 6° from [1−1−1]": 1.7, "at 19° from [110]": 2.0, "at 22° from b": 2.6}, "electron_density_of_states_mass_mₑ": 1.6, "effective_density_of_conduction_states_at_300_K_per_cm3": 5.2e+19, "conduction_bottom_at": "Γ", "distance_to_the_next_conduction_band_eV": 0.01, "hole_mass_mₑ": 8.3, "hole_masses_by_direction_mₑ": {"at 4° from b": 3.9, "at 7° from the normal to the bc plane": 9.7, "normal to the ab plane": "over 50"}, "hole_density_of_states_mass_mₑ": 9.8, "effective_density_of_valence_states_at_300_K_per_cm3": 7.7e+20, "valence_top_at": "zone-boundary point k = (0.5, 0, −0.5)", "distance_to_the_next_valence_band_eV": 0.0}, "structure": {"cell": {"a": 5.973, "b": 5.945, "c": 19.327, "alpha": 97.98, "beta": 91.18, "gamma": 119.96}, "sites": [["Sr", "1a", 0, 0, 0], ["Sr", "1a", 0.0402, 0.9169, 0.8109], ["Sr", "1a", 0.0901, 0.1156, 0.1833], ["Sr", "1a", 0.2728, 0.4516, 0.599], ["Sr", "1a", 0.3151, 0.6245, 0.9699], ["Sr", "1a", 0.3553, 0.5862, 0.7816], ["Sr", "1a", 0.4587, 0.8468, 0.311], ["Sr", "1a", 0.6009, 1.0775, 0.4998], ["Sr", "1a", 0.6357, 0.1645, 0.6831], ["Sr", "1a", 0.7227, 0.3863, 0.0987], ["Sr", "1a", 0.8093, 0.5013, 0.2816], ["Sr", "1a", 0.9071, 0.7331, 0.4705], ["Nb", "1a", 0.2636, 0.2915, 0.3907], ["Nb", "1a", 0.4068, 0.7485, 0.1404], ["Nb", "1a", 0.6747, 0.3492, 0.8907], ["Nb", "1a", 0.9593, 0.8155, 0.6406], ["O", "1a", 0.0843, 0.2491, 0.4709], ["O", "1a", 0.1079, 0.9038, 0.3648], ["O", "1a", 0.123, 0.3369, 0.3099], ["O", "1a", 0.2085, 0.1609, 0.7025], ["O", "1a", 0.2441, 0.8657, 0.5776], ["O", "1a", 0.0618, 0.6179, 0.698], ["O", "1a", 0.1587, 0.3927, 0.0873], ["O", "1a", 0.1308, 0.7206, 0.2017], ["O", "1a", 0.2947, 0.9233, 0.0756], ["O", "1a", 0.3184, 0.2197, 0.9191], ["O", "1a", 0.4964, 0.6784, 0.4183], ["O", "1a", 0.5422, 1.0891, 0.81], ["O", "1a", 0.5953, 0.2913, 0.3895], ["O", "1a", 0.6749, 0.772, 0.0761], ["O", "1a", 0.5281, 0.5804, 0.2044], ["O", "1a", 0.6754, 0.6815, 0.8899], ["O", "1a", 0.6558, 0.0994, 0.1977], ["O", "1a", 0.7071, 0.4818, 0.5757], ["O", "1a", 0.8453, 1.0058, 0.586], ["O", "1a", 0.685, 0.7641, 0.7037], ["O", "1a", 0.8034, 0.2884, 0.9711], ["O", "1a", 1.033, 0.5518, 0.863]], "relaxed_in": "r²SCAN", "starting_structure": "a calculated one from the Materials Project"}, "ground_state": {"method": "r²SCAN", "program": "dft", "energy_above_hull_meV_per_atom": 0, "magnetic_order": "none"}, "notes_on_the_results": {"notes": ["Holes, whose edge lies at the zone-boundary point k = (0.5, 0, −0.5): 3.91 mₑ at 4° from b, 9.73 at 7° from the normal to the bc plane and 900 normal to the ab plane, with a harmonic mean of 8.34. Their density-of-states mass, with all bands and valleys, is 9.80 mₑ. Two bands meet at the edge.", "The remaining notes are on the crystal's structure and ground state.", "The crystal's relaxation moved far from the starting structure."]}, "run_times": {"this_property": ["r²SCAN single point with band energies, 6 runs (38 atoms, 16 k-points): from 19 s (bands at 7 k-points) to 3.9 min (bands at 309 k-points) on 16 vCPUs (AMD EPYC), summing to 13 min.", "BoltzTraP2, band interpolation and Boltzmann transport (38 atoms, 20 bands, 461 irreducible k-points): 32 s on 4 vCPUs (AMD EPYC).", "Together these used 3.4 vCPU-hours."]}}